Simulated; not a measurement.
{"formula": "Ba2Ir3PdSb4", "space_group": "P-4m2", "property": "Mössbauer parameters", "of": {"nucleus": "193Ir"}, "method": {"name": "r²SCAN", "program": "dft", "known_error": "These runs use's own PAW data, which differ from the ground state's."}, "notes": ["Spin–orbit coupling is left out, which can move the gradients at and beside Ir and Sb. In our tests it moved some heavy elements' by next to nothing, and Bi's in Bi₂Se₃ by over half."], "caution": "Some of these results are doubtful; see the notes after them.", "structure": {"cell": {"a": 4.738, "c": 10.439}, "sites": [["Ba", "2g", 0, 0.5, 0.2494], ["Ir", "1a", 0, 0, 0], ["Ir", "2g", 0, 0.5, 0.6174], ["Pd", "1b", 0.5, 0.5, 0], ["Sb", "1c", 0.5, 0.5, 0.5], ["Sb", "1d", 0, 0, 0.5], ["Sb", "2g", 0, 0.5, 0.8734]], "relaxed_in": "r²SCAN", "starting_structure": "a calculated one from the Alexandria database"}, "values": {"sites": {"Ir1": {"isomer_shift_mm_per_s": -0.73, "quadrupole_splitting_mm_per_s": 0.24, "Vzz_1e21_V_per_m2": 1.56, "asymmetry": 0, "Vzz_axis": "along c"}, "Ir2": {"isomer_shift_mm_per_s": -0.12, "quadrupole_splitting_mm_per_s": -0.67, "Vzz_1e21_V_per_m2": -4.24, "asymmetry": 0.39, "Vzz_axis": "along c (towards a neighbouring Sb)"}}, "mean_isomer_shift_mm_per_s": -0.32}, "ground_state": {"method": "r²SCAN", "program": "dft", "energy_above_hull_meV_per_atom": 27, "magnetic_order": "none"}, "notes_on_the_results": {"notes": ["The parameters are for atoms at rest. Velocities are for the γ ray of 73 keV. The splitting has the sign of eQVzz, for the ground level's tabulated quadrupole moment Q of +751 mb (Stone, IAEA, INDC(NDS)-0833, 2021). A site's number counts its element's sites in the structure's order.", "At Ir1, a coarser mesh of k-points changes the quadrupole splitting by 0.02 mm/s.", "By Löwdin's projections in the DFT code, Ir1's d orbitals hold 8.25 electrons, and dxy + dx²−y² − (dxz + dyz)/2 − dz² is −0.17, with z along the axis of Vzz; Ir2's d orbitals hold 8.22 electrons, and dxy + dx²−y² − (dxz + dyz)/2 − dz² is −0.15, with z along the axis of Vzz. These counts move charge from anions to cations, so they compare only between sites with like neighbours, and to about 0.03 electron. A positive imbalance makes Vzz more positive, but uneven p orbitals, which aren't counted, often outweigh it.", "The isomer shift is against Ir metal, from the density at the nucleus by a straight line that is fitted to the measured shifts of 7 sites. So few sites make the known error itself unsure, and five of them are complex ions, which we calculated in salts of our own choice."]}, "run_times": {"this_property": ["r²SCAN single point with electric field gradients (10 atoms, 1,690 k-points): 2.9 min on 4 vCPUs (Intel Xeon).", "r²SCAN single point with electric field gradients on a coarser k-mesh as a check (10 atoms, 768 k-points): 95 s on 4 vCPUs (Intel Xeon).", "r²SCAN single point (10 atoms, 384 k-points): 46 s on 4 vCPUs (AMD EPYC).", "Together these used 21 vCPU-minutes."]}}